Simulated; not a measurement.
{"film": "amorphous In–Ga–Zn oxide (In:Ga:Zn = 2:1:2)", "defect": "one Cl in place of an O", "method": "Plane-wave PAW DFT in our DFT code, at the one k-point (¼, ¼, ¼) and at the film's own fixed lattice. r²SCAN found the structures, with the middle of a smooth cutoff at 330 eV in the searches and then at 540 eV. HSE06, DD-PBE0 and HISS are single points at those structures, at 510 eV. DD-PBE0 has 1/ε∞ = 0.265 of exact exchange, by the film's calculated ε∞, and HISS is a double range-separated hybrid. An even number of electrons was relaxed without spin, and then tested for a lower magnetic state in r²SCAN, but not in the hybrids. \"HSE06, relaxed\" is no single point, but has each structure converged again in HSE06. At each charge DFT relaxed starting structures about the site. Where a first round of those gave a form of the wanted sort, with an even number of electrons, a learned potential proposed more. The lowest form of that sort was taken, which needn't be the lowest in the cell. Where hops were searched, it then settled, step by step, into any lower minimum that it reaches with its charge kept, either over less than 0.2 eV or, if that minimum is no hop away, by a way no higher than its lowest hop. The film wasn't annealed about it. At +1 it's the ion Cl⁻ at the chosen O's site, or within 2.5 Å of it. At −1, r²SCAN searched for a form that traps two further electrons on metals, of which one lies within 4.2 Å of that site or of the ion. Where there is none, or the level (+1/−1) lies over the conduction edge, it's a shallow donor as far as this search shows, and any such trap is at most metastable. Its starts had the ion at or beside its site, so that form and level are for an ion that has had no time to diffuse away. Parting into a neutral vacancy and a distant ion is often lower, and is estimated apart, where both were calculated. That adds the vacancy's formation energy to that of the added ion that is its cell's lowest in r²SCAN, with no interaction or barrier. Charge 0 wasn't searched, since all three traps of one electron that we tested gave it to the band in a larger cell. A formation energy has the Fermi level at the same method's conduction edge, counts Cl from ½Cl₂ and O from ½O₂ at rest, and has Kumagai and Oba's correction for a charge's images. A level (q/q′) is the Fermi level at which those charges' lowest forms tie. Unless they say otherwise, levels are counted from the same method's conduction edge in the perfect cell, with its atoms at rest, so a positive one is in the band. The valence edge is that cell's highest filled level, and a level under it means that the holes would rather be in the band. Two charges' forms may lie at different places, and what is calculated from both then includes the energy of that move. A site that has no such form, as one that traps nothing, has no value. Two sites that lead to one form count once. Each quantity is over the sites that have it in all the methods shown, if there are at least four, and a method that lacks over a fifth of its sites isn't shown. Any groups are by the metals about the defect's anion, or for a level or a filling about the O that was taken out.", "film's_making": "The film is modelled by 7 cubic, periodic and stoichiometric cells of 161 atoms, with no surface and no hydrogen of their own. A learned potential cooled each from a melt, at 10 K/ps from 1,900 to 700 K, at no pressure. 1 more of this film's cells was dropped for beginning to crystallise. r²SCAN relaxed the cells to zero pressure, though a cube keeps a shear stress of about 1 GPa, and aged them: it put a vacancy (neutral, and +2) or a proton at each O, or a hydride beside each metal atom, relaxed, undid that and relaxed again, and kept any form that was over 0.04 eV lower with no O–O or metal–metal bond. A wider search can still find lower ones. A sputtered or ALD film isn't made so, and its structure may differ.", "known_errors": {"levels": "At 30 sites of ten such defects in three compositions, r²SCAN's search was repeated with up to twice the starts and other random shakes. Of their 55 forms, 51 kept their energy within 0.05 eV. The other four differed by 0.3 to 0.5 eV (20 to 35% of r²SCAN's mean gap), two each way, so a search can miss a lower form. The two that fell were among the five traps beside F or Cl, so the level (+1/−1) may well be too high, there by 0.15 eV. In cells four times as large, relaxed again in r²SCAN at the lower cutoff and with no new search, 55 formation energies moved by 0.13 eV, and 39 levels by 0.12 (root mean squares; both about 9% of that gap). Those of charged added O, of two holes and of two trapped electrons moved by up to 0.5. At the same structures, 16 r²SCAN levels differed in VASP by 0.04 eV, and 47 formation energies by 0.08 (root mean squares; 3 and 6% of that gap). At 15 sites this defect's formation energy at +1 was higher there, by 0.13 eV (9%) on average, for a reason that we haven't traced. From each method's conduction edge, 27 two-electron levels of added O, and of N, F or Cl in an O's place, lay on average 0.60 eV higher in r²SCAN than in the RPA with G₀W₀'s edge, and 0.42 higher in HSE06 (20 and 14% of G₀W₀'s gap). DD-PBE0's and HISS's differed from the RPA's by 2 and 4% of it (root mean squares)."}, "lab_check": {"levels": "No energy or level of this defect in an amorphous film was compared with a measurement, so those and their trends with composition are unchecked. In crystals, the enthalpies of making ZnCl₂, GaCl₃ and InCl₃ from their metals' oxides and Cl₂, with O₂ given off, were compared with measured ones, at 298 K and with r²SCAN's harmonic modes. HSE06's were 0.06 eV off for each Cl (a root mean square; 25% of these small enthalpies), within our bar of 0.2 eV, r²SCAN's 28%, DD-PBE0's 24% and HISS's 9%. HSE06's changes between metals were off by 12% of the measured changes, within our bar of 50%. None has dispersion, which would lower these open crystals, so errors may cancel there. HSE06's gap of amorphous InGaZnO₄ is 21% under measured ones, and DD-PBE0's and HISS's are 8 to 9% over."}, "density_g/cm³": 6.03, "sites": "7 in 7 cells, each an O that was chosen at random, apart from its cell's others", "of_which_had_their_hops_searched,_and_so_could_settle_lower": 7, "mean_gap_eV": {"r²SCAN": 1.21, "HSE06": 2.32, "DD-PBE0": 3.16, "HISS": 3.23, "HSE06, relaxed": 2.37}, "sites_with_a_form_from_r²SCAN's_search,_by_charge": {"+1": 7, "−1": 7}, "sites_with_both_even_charges,_by_the_stablest_at_the_conduction_edge": {"r²SCAN": {"+1": 7}, "HSE06": {"+1": 7}, "DD-PBE0": {"+1": 7}, "HISS": {"+1": 7}, "HSE06, relaxed": {"+1": 6}}, "the level (+1/−1) from the conduction edge, in eV": {"sites": 6, "mean": {"r²SCAN": 1.14, "HSE06": 0.97, "DD-PBE0": 0.62, "HISS": 0.73, "HSE06, relaxed": 0.93}, "standard_deviation": {"r²SCAN": 0.55, "HSE06": 0.55, "DD-PBE0": 0.55, "HISS": 0.56, "HSE06, relaxed": 0.55}, "least": {"r²SCAN": 0.67, "HSE06": 0.48, "DD-PBE0": 0.12, "HISS": 0.16, "HSE06, relaxed": 0.44}, "most": {"r²SCAN": 2.16, "HSE06": 1.97, "DD-PBE0": 1.61, "HISS": 1.67, "HSE06, relaxed": 1.92}, "note": "At 5 of the 6 the trap is shallow in r²SCAN, and a larger cell may not hold it."}, "the formation energy at charge +1, in eV": {"sites": 7, "mean": {"r²SCAN": 1.39, "HSE06": 1.67, "DD-PBE0": 2.01, "HISS": 2.06, "HSE06, relaxed": 1.71}, "standard_deviation": {"r²SCAN": 0.74, "HSE06": 0.74, "DD-PBE0": 0.75, "HISS": 0.79, "HSE06, relaxed": 0.74}, "least": {"r²SCAN": -0.04, "HSE06": 0.2, "DD-PBE0": 0.52, "HISS": 0.44, "HSE06, relaxed": 0.24}, "most": {"r²SCAN": 2.07, "HSE06": 2.27, "DD-PBE0": 2.61, "HISS": 2.63, "HSE06, relaxed": 2.3}}, "the formation energy at charge −1, in eV": {"sites": 6, "mean": {"r²SCAN": 3.64, "HSE06": 3.57, "DD-PBE0": 3.23, "HISS": 3.51, "HSE06, relaxed": 3.54}, "standard_deviation": {"r²SCAN": 1.47, "HSE06": 1.5, "DD-PBE0": 1.5, "HISS": 1.5, "HSE06, relaxed": 1.49}, "least": {"r²SCAN": 2.07, "HSE06": 2.0, "DD-PBE0": 1.66, "HISS": 2.01, "HSE06, relaxed": 1.99}, "most": {"r²SCAN": 5.9, "HSE06": 5.91, "DD-PBE0": 5.56, "HISS": 5.84, "HSE06, relaxed": 5.86}, "note": "At 5 of the 6 the trap is shallow in r²SCAN, and a larger cell may not hold it."}, "the Fermi level at which the ion at charge +1 would take two electrons and part into a neutral vacancy and a distant ion, from the conduction edge, in eV": {"sites": 7, "mean": {"r²SCAN": 0.77, "HSE06": 0.57, "DD-PBE0": 0.22, "HISS": 0.29, "HSE06, relaxed": 0.53}, "standard_deviation": {"r²SCAN": 0.27, "HSE06": 0.27, "DD-PBE0": 0.27, "HISS": 0.3, "HSE06, relaxed": 0.27}, "least": {"r²SCAN": 0.31, "HSE06": 0.13, "DD-PBE0": -0.22, "HISS": -0.12, "HSE06, relaxed": 0.09}, "most": {"r²SCAN": 1.03, "HSE06": 0.88, "DD-PBE0": 0.53, "HISS": 0.69, "HSE06, relaxed": 0.83}, "note": "At 2 of the 7 the vacancy is shallow in r²SCAN."}, "the energy of filling the same site's vacancy from ½Cl₂, from charge 0 to +1, with electrons at the conduction edge, in eV": {"sites": 7, "mean": {"r²SCAN": -2.37, "HSE06": -1.85, "DD-PBE0": -1.55, "HISS": -1.89, "HSE06, relaxed": -1.8}, "standard_deviation": {"r²SCAN": 0.56, "HSE06": 0.58, "DD-PBE0": 0.59, "HISS": 0.65, "HSE06, relaxed": 0.58}, "least": {"r²SCAN": -3.41, "HSE06": -2.95, "DD-PBE0": -2.66, "HISS": -3.09, "HSE06, relaxed": -2.92}, "most": {"r²SCAN": -1.88, "HSE06": -1.31, "DD-PBE0": -0.99, "HISS": -1.24, "HSE06, relaxed": -1.27}}, "the energy of filling the same site's vacancy from ½Cl₂, from charge +2 to +1, with electrons at the conduction edge, in eV": {"sites": 6, "mean": {"r²SCAN": -1.99, "HSE06": -1.85, "DD-PBE0": -2.25, "HISS": -2.47, "HSE06, relaxed": -1.87}, "standard_deviation": {"r²SCAN": 0.54, "HSE06": 0.54, "DD-PBE0": 0.53, "HISS": 0.52, "HSE06, relaxed": 0.54}, "least": {"r²SCAN": -2.75, "HSE06": -2.62, "DD-PBE0": -3.02, "HISS": -3.21, "HSE06, relaxed": -2.63}, "most": {"r²SCAN": -1.39, "HSE06": -1.13, "DD-PBE0": -1.53, "HISS": -1.66, "HSE06, relaxed": -1.15}}}